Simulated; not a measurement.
{"formula": "Ca2RuO4", "space_group": "I4/mmm", "property": "electric field gradients and quadrupole couplings", "method": {"name": "r²SCAN", "program": "dft", "known_error": "In our tests on 74 crystals, none a known magnet or with a U, 83 quadrupole couplings lay typically 10% from the measured ones, but small ones can be far off, and in four salts with nearly degenerate d orbitals Fe's Mössbauer splittings were mostly 1.6 to 3 times too large."}, "notes": ["The gradients are for atoms at rest. Vzz is the tensor's principal value of largest size. A coupling is the size of eQVzz/h, for the isotope's tabulated quadrupole moment Q (Stone, IAEA, INDC(NDS)-0833, 2021). A site's number counts its element's sites in the structure's order.", "The gradients are those of the magnetic state, whose order, uneven filling of the orbitals or slight distortion can give a site a gradient or an asymmetry that the structure's symmetry forbids. Where it makes a site's atoms differ, the largest is given. An NQR line leaves out the hyperfine field of that order, which would split it.", "The remaining notes are on the crystal's structure and ground state.", "Without a U, r²SCAN can turn an insulating oxide or halide with moments into a metal.", "r²SCAN can give a metal moments that are too large, or that the real one lacks, and can choose the wrong order."], "caution": "Some of these results are doubtful; see the notes after them.", "values": {"sites": {"Ca": {"Vzz_1e21_V_per_m2": -3.34, "asymmetry": 0.0, "isotope": "43Ca", "quadrupole_coupling_size_MHz": 3.29, "highest_NQR_line_MHz": 0.705}, "Ru": {"Vzz_1e21_V_per_m2": -1.58, "asymmetry": 0.0, "isotope": "101Ru", "quadrupole_coupling_size_MHz": 17.5, "highest_NQR_line_MHz": 5.26}, "O1": {"Vzz_1e21_V_per_m2": 8.46, "asymmetry": 0.01, "Vzz_axis": "at right angles to c (towards a neighbouring Ru)", "isotope": "17O", "quadrupole_coupling_size_MHz": 5.24, "highest_NQR_line_MHz": 1.57}, "O2": {"Vzz_1e21_V_per_m2": 5.35, "asymmetry": 0.0, "Vzz_axis": "along c (along its bonds to Ca and Ru)", "isotope": "17O", "quadrupole_coupling_size_MHz": 3.31, "highest_NQR_line_MHz": 0.994}}}, "structure": {"cell": {"a": 3.832, "c": 12}, "sites": [["Ca", "4e", 0, 0, 0.3527], ["Ru", "2a", 0, 0, 0], ["O", "4c", 0, 0.5, 0], ["O", "4e", 0, 0, 0.1688]], "relaxed_in": "r²SCAN", "starting_structure": "a calculated one from the Open Quantum Materials Database"}, "ground_state": {"method": "r²SCAN", "program": "dft", "energy_above_hull_meV_per_atom": 75, "magnetic_order": "ferromagnetic", "kind_of_order_is_decided_in_this_method": false}, "notes_on_the_results": {"notes": ["By Löwdin's projections, O1's p orbital along the axis of Vzz holds 1.51 electrons, and the two across it 1.73 each on average; O2's p orbital along the axis of Vzz holds 1.56 electrons, and the two across it 1.73 each on average. These counts move charge from anions to cations, so they compare only between sites with like neighbours, and to about 0.03 electron. In our tests such counts followed large changes of a gradient, but not always those of about 10%.", "At Ca and Ru, a coarser mesh of k-points may change the gradient by up to a quarter, or by 0.04 × 10²¹ V/m² where it is small.", "The remaining notes are on the crystal's structure and ground state.", "Another structure of this formula, a measured one (COD 1526044) in space group Pbca, lies 55 meV per atom below the crystal.", "The magnetic order is undecided, since the lowest states are too close to rank with confidence.", "The Ru ions lie on a symmetry axis and, by a rough count from the net moment, may have their d level partly filled, and no run started from a Jahn–Teller distortion that alternates from ion to ion. So r²SCAN could have missed a gap that needs such a distortion, or an order of the orbitals or charges.", "The ground state leaves out spin–orbit coupling, which is strong on Ru, and can change or remove the moments, and with them the order and any gap."]}, "run_times": {"this_property": ["r²SCAN single point with electric field gradients, 2 runs (7 atoms, spin-polarised): 28 s (2,304 k-points) and 37 s (4,608 k-points) on 16 vCPUs (AMD EPYC).", "r²SCAN single point (7 atoms, 1,600 k-points, spin-polarised): 79 s on 4 vCPUs (AMD EPYC).", "Together these used 23 vCPU-minutes."]}}